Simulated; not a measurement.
{"formula": "BaSr2Al2Sb4", "space_group": "C2/m", "property": "plasma frequency and Fermi velocity", "method": {"name": "r²SCAN+rVV10", "program": "The DFT code and BoltzTraP2 26.3.1", "known_error": "In our tests on 28 metals, its plasma frequencies missed the measured ones by 13% in the median and were mostly too high, most of all in the magnets Fe and FeSn, at 1.7 and 2.6 times the measured."}, "notes": ["BoltzTraP2 interpolated the bands from 557 irreducible k-points. The sums over the Fermi surface are at 300 K, without spin–orbit coupling. The plasma frequency is Drude's, unscreened. All electrons are taken to have one mean free path λ, which isn't calculated. Correlations that make electrons heavier are left out."], "caution": "Some of these results are doubtful; see the notes after them.", "values": {"plasma_frequency_eV": 0.7, "rms_fermi_velocity_1e5_m_per_s": 3.47, "resistivity_times_mean_free_path_1e-16_ohm_m2": 365, "lowest_plasma_frequency_eV": 0.39, "highest_plasma_frequency_eV": 0.86, "resistivity_times_mean_free_path_along_best_axis_1e-16_ohm_m2": 270, "resistivity_times_mean_free_path_along_worst_axis_1e-16_ohm_m2": 909}, "structure": {"cell": {"a": 17.172, "b": 4.462, "c": 8.196, "beta": 110.37}, "sites": [["Ba", "2a", 0, 0, 0], ["Sr", "4i", 0.1249, 0, 0.5426], ["Al", "4i", 0.3268, 0, 0.0186], ["Sb", "4i", 0.2176, 0, 0.2017], ["Sb", "4i", 0.4711, 0, 0.2857]], "relaxed_in": "r²SCAN+rVV10", "starting_structure": "a calculated one from the Alexandria database"}, "ground_state": {"method": "r²SCAN+rVV10", "program": "dft", "energy_above_hull_meV_per_atom": 82, "magnetic_order": "none"}, "notes_on_the_results": {"notes": ["The plasma frequency is 0.86 eV along b, 0.76 at 22° from the normal to the ab plane and 0.39 along [10−1], with a root mean square of 0.70. On their own k-mesh, these sums have 0.051 states per eV and atom at the Fermi level.", "The resistivity times λ is 270 × 10⁻¹⁶ Ω m² along b, 293 at 22° from the normal to the ab plane and 909 along [10−1], with a harmonic mean of 365.", "In this method it has few carriers, whose number rests on a slight overlap of the bands, so these figures are only rough.", "The remaining notes are on the crystal's structure and ground state.", "The ground state's bands, in r²SCAN+rVV10, touch or overlap only slightly, and that functional can close a real gap."]}, "run_times": {"this_property": ["r²SCAN+rVV10 single point with band energies, 5 runs (9 atoms, 160 k-points): from 11 s (bands at 86 k-points) to 19 s (bands at 557 k-points) on 16 vCPUs (AMD EPYC), summing to 76 s.", "BoltzTraP2, band interpolation and Boltzmann transport, 3 runs (9 atoms, 2 bands): from 2 s (557 irreducible k-points) to 3 s (214 irreducible k-points) on 4 vCPUs (AMD EPYC), summing to 8 s.", "Together these used 21 vCPU-minutes."]}}